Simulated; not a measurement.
{"formula": "Sr3U2PuN6", "space_group": "C2/m", "property": "band gap", "method": {"name": "HSE06, without phonons or spin–orbit coupling", "program": "dft", "known_error": "In our tests HSE06 left no gap in two magnets that are measured to have one of about 1 eV or more."}, "notes": ["The calculation keeps the crystal's symmetry, so it could miss a gap that needs orbitals or charges to order, or atoms to pair.", "The remaining notes are on the crystal's structure and ground state.", "A partly filled 5f shell has several states in r²SCAN, and a calculation can end in one that is up to 0.1 eV per atom above the lowest, with another gap and another ranking of the magnetic orders. In our tests, r²SCAN's volumes for metals with moments on uranium, plutonium or americium ran from 6% too small to 15% too large. In our tests against measurement, r²SCAN bound U₂N₃ too strongly, by 0.12 to 0.15 eV per atom, though it had UN's formation energy right.", "The ground state's moments on uranium and plutonium are the spins alone, without the orbital moments that spin–orbit coupling brings. The real moments on uranium and plutonium, and their order, may be quite different, and in many such metals they vanish.", "r²SCAN can give a metal moments that are too large, or that the real one lacks, and can choose the wrong order."], "caution": "The crystal's structure or ground state is in some doubt; see the notes after the results.", "structure": {"cell": {"a": 15.685, "b": 3.598, "c": 7.273, "beta": 104.21}, "sites": [["Sr", "2a", 0, 0, 0], ["Sr", "4i", 0.3358, 0, 0.6666], ["U", "4i", 0.3332, 0, 0.1697], ["Pu", "2c", 0, 0, 0.5], ["N", "4i", 0.1624, 0, 0.6221], ["N", "4i", 0.1803, 0, 0.0534], ["N", "4i", 0.4787, 0, 0.2577]], "relaxed_in": "r²SCAN", "starting_structure": "a calculated one from the Alexandria database"}, "values": {"band_gap_eV": 0.0}, "ground_state": {"method": "r²SCAN", "program": "dft", "energy_above_hull_meV_per_atom": 17, "band_gap_eV": 0.0, "band_gap_with_spin_orbit_eV": 0.0, "magnetic_order": "ferromagnetic"}, "notes_on_the_results": {"notes": ["Neither spin has a gap at the Fermi level in HSE06.", "The remaining notes are on the crystal's structure and ground state.", "DFT can miss strong correlation in the 5f bands of uranium and plutonium, so the real states at the Fermi level may be quite different."]}, "run_times": {"this_property": ["HSE06 single point with band energies, 2 runs (12 atoms, 80 k-points, bands at 11 k-points, spin-polarised): 9.2 to 12 min each on 16 vCPUs (Intel Xeon).", "PBEsol+U single point, 3 runs (12 atoms, 15 k-points, spin-polarised): 13 to 18 s each on 4 vCPUs (Intel Xeon), summing to 47 s.", "PBEsol+U search for the lowest filling of the orbitals (12 atoms, 15 k-points, spin-polarised, light settings): 53 s on 4 vCPUs (Intel Xeon).", "Together these used 5.8 vCPU-hours."]}}